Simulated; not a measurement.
{"formula": "Fe2GeO4", "space_group": "Fd-3m", "property": "relaxed structure and ground state", "method": {"name": "vdW-DF-cx", "program": "VASP 6.6.1", "in_general": "The crystal is relaxed with density functional theory in VASP, a plane-wave PAW code, using vdW-DF-cx, a nonlocal van der Waals functional, with spin. DFT starts from a learned potential's guess (PET-MAD or PET-OMat) where that lies near the starting structure, and from the starting structure too where the guess goes far. A few collinear magnetic orders are tried wherever a moment survives, and the relaxation keeps the starting symmetry unless such an order lowers it. All this is at 0 K, for perfectly ordered crystals, without zero-point energy, spin–orbit coupling or a Hubbard U. VASP gives the energies, forces and stresses, and our own optimiser moves the atoms and the cell, with the stress corrected for the finite cutoff.", "caveats": ["This functional's exchange is a GGA's, which makes a magnetic insulator's gap far too narrow, or closes it. In our test rev-vdW-DF2 gave NiCl₂ 1.0 eV, where HSE06 gave 4.2.", "The ground state's runs didn't search the filling of the open d or f shell, so a state of lower energy, perhaps with a gap, may have been missed."]}, "notes": ["This functional's exchange is a GGA's, which makes a magnetic insulator's gap far too narrow, or closes it. In our test rev-vdW-DF2 gave NiCl₂ 1.0 eV, where HSE06 gave 4.2."], "caution": "Some of these results are doubtful; see the notes after them.", "structure": {"origin_choice": 2, "cell": {"a": 8.363}, "sites": [["Fe", "16c", 0, 0, 0], ["Ge", "8b", 0.375, 0.375, 0.375], ["O", "32e", 0.2516, 0.2516, 0.2516]], "relaxed_in": "vdW-DF-cx", "starting_structure": "a measured one from the Crystallography Open Database", "before_relaxation": {"space_group": "Fd-3m", "origin_choice": 2, "cell": {"a": 8.413}, "sites": [["Fe", "16c", 0, 0, 0], ["Ge", "8b", 0.375, 0.375, 0.375], ["O", "32e", 0.2534, 0.2534, 0.2534]]}}, "values": {"volume_Å3_per_atom": 10.44, "density_g_per_cm3": 5.64, "formation_energy_eV_per_atom": -1.344, "band_gap_eV": 0.0, "magnetic_order": "ferromagnetic", "net_spin_moment_μB_per_formula_unit": 8.0, "largest_atomic_spin_moment_μB": 3.39}, "measured": ["Measured at an unlisted temperature: a = 8.413 Å (Welch et al., Mineralogical Magazine, 2001; COD 9009520). The relaxed volume is 1.8% smaller. In the measured cell, the relaxed fractional coordinates put every atom within 0.03 Å of its measured place."], "notes_on_the_results": {"notes": ["Relaxed Fe₂GeO₄: space group Fd-3m, 14 atoms in the primitive cell, 10.44 Å³ per atom, 5.64 g/cm³", "Neighbours: Fe has 6 O at 2.10 Å [FeO₆ octahedron]. Ge has 4 O at 1.79 Å [GeO₄ tetrahedron]. O has 1 Ge at 1.79 Å and 3 Fe at 2.10 Å. The shortest Fe–Fe distance is 2.96 Å, Fe–Ge 3.47 Å and Ge–Ge 3.62 Å.", "Formation energy: −1.344 eV per atom, from ferromagnetic bcc Fe (space group Im-3m), Ge (space group Fd-3m) and O₂ molecules.", "Magnetism: undecided, since the lowest states are too close to rank with confidence. One has opposed spins and no net moment, and the results here are for another, which is ferromagnetic, with a net moment of 8.00 μB per formula unit (μ₀M = 1.275 T). The moments within atomic spheres, whose radii are about 0.4 of each atom's shortest bond and so grow with it, are Fe 3.39, O 0.15 μB.", "This is the lowest state found from six collinear starts. On the structure relaxed from parallel spins, rougher runs with fewer k-points give the states these energies in meV per Fe, by the share of Fe–Fe pairs that are opposed: parallel, 0; 1/4 at 2.96 Å and half at 5.12 Å, +52; 1/3 at 2.96 Å and 2/3 at 5.12 Å, +66; 2/3 at 2.96 Å and 1/3 at 5.12 Å, +132. With each relaxed and with the full k-points, the best other state lies 1.0 meV per Fe higher. The list leaves out further states, from +167 up.", "The Fe ions lie on a symmetry axis with their d level partly filled, and no run started from a Jahn–Teller distortion that alternates from ion to ion. So vdW-DF-cx could have missed a gap that needs such a distortion, or an order of the orbitals or charges.", "Band gap (vdW-DF-cx): none, so it is a metal. The density of states at the Fermi level, averaged over about 0.1 eV, is 0.51 per eV per atom. Its spin polarisation is 100%, in favour of the minority spin. It is on the verge of being a half-metal, and isn't counted as one: the majority spin has a gap of 0.86 eV, with the Fermi level within 0.05 eV of its upper edge."]}, "run_times": {"this_calculation": ["VASP, vdW-DF-cx single point, 7 runs (14 atoms): from 44 s (5×5×5 k-mesh, light settings) to 3.8 min (8×8×8 k-mesh, spin-polarised) on 16 vCPUs, summing to 13 min.", "VASP, vdW-DF-cx single point, 4 runs (28 atoms, spin-polarised): from 3.1 min (64 k-points, light settings) to 12 min (256 k-points) on 32 vCPUs, summing to 21 min.", "The learned potential PET-OMat, finite-difference Hessian to precondition DFT's relaxation, 3 runs: from 7 s (14 atoms) to 9 s (28 atoms) on 4 vCPUs (Intel Xeon), summing to 24 s.", "VASP, vdW-DF-cx relaxation, 2 runs (14 atoms, 5×5×5 k-mesh): 5.5 min (spin-polarised, 4 steps) and 8.9 min (8 steps) on 16 vCPUs (AMD EPYC).", "VASP, vdW-DF-cx relaxation (28 atoms, 64 k-points, spin-polarised, 10 steps): 35 min on 32 vCPUs (Intel Xeon).", "VASP, vdW-DF-cx single point with band energies (14 atoms, 8×8×8 k-mesh, bands at 49 k-points, spin-polarised): 5.3 min on 16 vCPUs (AMD EPYC).", "Together these used 39 vCPU-hours."]}}